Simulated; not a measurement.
{"formula": "Sc6MgAg5", "space_group": "Immm", "property": "optical response and colour of a metal", "method": {"name": "r²SCAN", "program": "dft", "known_error": "In our tests on 21 metals, its reflectance near 633 nm missed the measured one by 4 percentage points in the median, but by 19 to 28 in copper, TiN and AuAl₂, and in an earlier test by 38 in VN."}, "notes": ["The spectrum is that of independent particles, without local fields or spin–orbit coupling. The free electrons' damping isn't calculated, but taken as 0.1 eV. The transitions between bands are smeared by 0.1 eV, and their lifetimes, which would smooth peaks and dips, are left out.", "A reflectance is a flat surface's at normal incidence, and the colour is that of its mirror reflection in daylight. They and ε are means over polarisations. The film is free-standing and has that mean ε, and the sunlight is AM1.5G. The sphere is far smaller than the wavelength, and a value for a range is a mean over photon energy.", "r²SCAN puts the filled d bands of Ag too high, so any transitions from them begin too low, in a true metal by some tenths of an eV.", "The lowest plasmon is taken as the first energy at which ε₁ rises through zero with an ε₂ under 2, or under 5 if that zero is sharp. The strongest peak of energy loss can lie far higher. Over 8 eV ε₁ often grazes zero, so the plasmon can be many eV wide, and another zero could have counted. Its energy hasn't been tested against measurement."], "values": {"unscreened_plasma_energy_of_free_electrons_eV": 3.8, "least_unscreened_plasma_energy_over_polarisations_eV": 3.67, "polarisation_of_plasmon_and_onset": "none, as they are those of the mean ε", "lowest_plasmon_eV": 11.0, "interband_onset_eV": null, "reflectance_percent": {"450 nm": 41, "550 nm": 40, "633 nm": 44, "650 nm": 46}, "permittivity_at_633_nm": {"ε1": -1.5, "ε2": 9.0}, "interband_ε2": {"0.5 eV": 73, "0.75 eV": 24, "1 eV": 14, "1.25 eV": 12, "1.5 eV": 10, "2 eV": 8.8, "3 eV": 8.2, "5 eV": 5.7}, "plasmonic_quality_−ε1/ε2_at_633_nm": 0.17, "colour_CIELAB": {"L*": 70, "a*": 2, "b*": 0, "C*": 2}, "sunlight_absorbed_by_an_opaque_piece_percent": 43, "daylight_through_a_10_nm_film_percent": 43, "width_of_hyperbolic_range_eV": 0.0, "absorption_of_a_small_sphere_in_water_um2_per_um3": {"400 to 700 nm": 26, "700 to 1350 nm": 10}, "mean_interband_ε2_from_800_to_2500_nm": 21}, "structure": {"cell": {"a": 4.856, "b": 6.876, "c": 14.624}, "sites": [["Sc", "4g", 0, 0.2611, 0], ["Sc", "8l", 0, 0.2458, 0.3291], ["Mg", "2b", 0, 0.5, 0.5], ["Ag", "2c", 0.5, 0.5, 0], ["Ag", "4i", 0, 0, 0.1545], ["Ag", "4j", 0.5, 0, 0.333]], "relaxed_in": "r²SCAN", "starting_structure": "a calculated one from the Alexandria database"}, "ground_state": {"method": "r²SCAN", "program": "dft", "energy_above_hull_meV_per_atom": 6, "magnetic_order": "none"}, "notes_on_the_results": {"notes": ["The free electrons' plasma energy is 3.80 eV (3.9 along a, 3.7 along b and 3.8 along c). The mean ε₁ first rises through zero at 2.19 eV, but with an ε₂ of 9.1 that is too damped to count as a plasmon. The lowest zero that is sharp, or has little loss, is the plasmon at 11.00 eV.", "Up to 8 eV, the mean ε₂ of the transitions between bands has a local peak of 13 at 6.3 eV. It is already over 1 at 0.3 eV, the lowest energy that is looked at, so no onset is given. A clear window, in which it stays under 1 just above the plasmon, is looked for only where the plasmon lies under 5 eV.", "At 633 nm, depending on the polarisation, it reflects 43% along a, 45% along b and 45% along c, a contrast of 2 points.", "Between 0.5 and 5 eV, a small sphere of it in water absorbs with its most prominent peak at 3.80 eV, where its cross-section for each volume is 63 μm² per μm³ and ε is −1.1 + 5.0i for the polarisation that absorbs most. The sphere's plasmon needs ε₁ near −3.5 and a small ε₂.", "From 2.12 eV to 2.64 eV, ε₁ is negative for one polarisation and positive for another. But to count as hyperbolic it has to be larger in size than ε₂ in both, and no such range is 0.05 eV wide. Within that stretch it comes nearest at 2.18 eV, where ε is 0.42 + 8.8i along a, −0.47 + 9.3i along b and −0.11 + 9.1i along c."]}, "run_times": {"this_property": ["r²SCAN single point with independent-particle optics (12 atoms, 243 k-points, 188 bands, k·p interpolation between the k-points): 3.4 min on 4 vCPUs (AMD EPYC)."]}}